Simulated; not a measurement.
{"formula": "BaSr2CoF8", "space_group": "P2/m", "property": "relaxed structure and formation energy", "method": {"name": "r²SCAN+U (U = 2.3 eV on Co)", "program": "dft", "known_error": "On oxides and halides with a U in our tests, it missed measured formation enthalpies by 0.03 eV per atom and volumes by 1% on average. Its competing phases and elements may have used any of our builds. Put on one zero, their energies agreed within 0.13 meV per atom in nine of ten, but about one magnetic run in fifty ended in another state."}, "notes": ["A learned potential took the relaxation's first steps, and DFT finished it. No distortion of lower symmetry was looked for, except any that an order of spins or orbitals brings, so the crystal may be unstable against one.", "The hull is built from a list of measured and predicted phases of these elements, in the same method. Most of those were relaxed by a learned potential and then loosely by DFT, which in a few left the potential's cell as it was.", "The energies of the metals with a U, and of O₂, F₂ and Cl₂, each have a shift that is fitted to measured formation enthalpies.", "In our tests on fluorides of Cr and Co, the method favoured the metal's higher valence by about 0.2 eV per metal atom, which bears on the energy above the hull.", "A label such as F1 counts that element's sites, in the structure's order.", "The formation energy is relative to bcc Ba, fcc Sr (ferromagnetic in r²SCAN, unlike the real metal; the moments lower that metal by about 8 meV per Sr atom), Co's fitted energy and F₂'s fitted energy.", "Our list of phases has no other structure of this formula, so none was compared.", "Its gap is called direct or indirect in the zone of the magnetic cell, which is twice as large as the crystal's primitive cell and folds its bands.", "In our tests on five chlorides and bromides, the gap in r²SCAN with a U was up to 1.5 eV too narrow. We have tested no fluoride, whose gap may be several eV too narrow.", "r²SCAN+U can choose the wrong magnetic order, or give one to a crystal that really has none."], "caution": "Some of these results are doubtful; see the notes after them.", "structure": {"cell": {"a": 4.215, "b": 7.946, "c": 5.637, "beta": 95.58}, "sites": [["Ba", "1a", 0, 0, 0], ["Sr", "2l", 0.5, 0.2692, 0.5], ["Co", "1b", 0, 0.5, 0], ["F", "2m", 0.4756, 0, 0.7299], ["F", "2n", 0.4183, 0.5, 0.2193], ["F", "4o", 0.0418, 0.2871, 0.7595]], "relaxed_in": "r²SCAN+U (U = 2.3 eV on Co)", "before_relaxation": {"source": "a calculated one from the Alexandria database", "space_group": "P2/m", "cell": {"a": 4.292, "b": 8.038, "c": 5.704, "beta": 95.74}, "sites": [["Ba", "1a", 0, 0, 0], ["Sr", "2l", 0.5, 0.269, 0.5], ["Co", "1b", 0, 0.5, 0], ["F", "2m", 0.4779, 0, 0.7303], ["F", "2n", 0.4102, 0.5, 0.2208], ["F", "4o", 0.0455, 0.2864, 0.7593]]}}, "values": {"formation_energy_eV_per_atom": -3.687, "energy_above_hull_meV_per_atom": 87, "band_gap_eV": 4.47, "gap_is_direct": true, "least_direct_gap_eV": 4.47, "density_g_per_cm3": 4.63, "volume_Å3_per_atom": 15.66, "magnetic_order": "antiferromagnetic", "kind_of_order_is_decided_in_this_method": true, "net_moment_μB_per_formula_unit": 0.0, "dimensions_of_bonding": 3, "is_polar": false, "nearest_neighbours_Å": {"Co–F": 2.05, "Sr–F": 2.42, "Ba–F": 2.56}, "neighbours": {"Ba": "8 F (2 at 2.56, 2 at 2.63 and 4 at 2.67 Å) [BaF₈ cube]", "Sr": "8 F at 2.42 to 2.59 Å [SrF₈ cube]", "Co": "6 F (2 at 2.05 and 4 at 2.19 Å)", "F1": "2 Sr at 2.51 Å and 2 Ba at 2.56 and 2.63 Å", "F2": "1 Co at 2.05 Å and 2 Sr at 2.42 Å", "F3": "1 Co at 2.19 Å, 2 Sr at 2.54 and 2.59 Å and 1 Ba at 2.67 Å"}, "shortest_distances_of_other_pairs_Å": {"Sr–Sr": 3.67, "Sr–Co": 3.82, "Ba–Co": 3.97, "Ba–Sr": 3.98}, "lowest_mixture_of_other_formulas": [{"formula": "SrF2", "space_group": "Fm-3m", "share_of_atoms": 0.5, "formation_energy_eV_per_atom": -4.254, "structure_is_from": "the Materials Project"}, {"formula": "Ba2Co3F10", "space_group": "C2/m", "share_of_atoms": 0.417, "formation_energy_eV_per_atom": -3.114, "structure_is_from": "Alexandria"}, {"formula": "BaF2", "space_group": "Fm-3m", "share_of_atoms": 0.083, "formation_energy_eV_per_atom": -4.197, "structure_is_from": "the Materials Project"}], "energy_above_that_mixture_meV_per_atom": 87}, "notes_on_the_results": {"notes": ["Through its 8 F, Ba shares edges with 2 Ba, 8 Sr and 2 Co. Through its 8 F, Sr shares edges with 4 Ba, 4 Sr and 2 Co, and corners with 2 Co. Through its 6 F, Co shares edges with 2 Ba and 4 Sr, and corners with 4 Sr.", "Occupations of the d shells' natural orbitals, out of 1 for each spin, with U = 2.3 eV on Co: Co, majority 1.00 × 4, 0.99 and minority 1.00 × 2, 0.09, 0.06, 0.02.", "The electrons with a U may settle in several states, and this is the lowest that a search found in this cell."]}, "run_times": {"relaxation_and_ground_state": ["The learned potential PET-OMat, first guess at the structure, which DFT may not use (12 atoms): 12 s on 4 vCPUs (AMD EPYC).", "r²SCAN+U single point, 16 runs: from 11 s (12 atoms, 48 k-points, light settings) to 30 s (24 atoms, 24 k-points, spin-polarised, light settings) on 4 vCPUs (AMD EPYC), summing to 5.4 min.", "r²SCAN+U single point, 4 runs (spin-polarised): from 11 s (24 atoms, 36 k-points, light settings) to 31 s (24 atoms, 120 k-points) on 16 vCPUs (AMD EPYC), summing to 75 s.", "r²SCAN+U search for the lowest filling of the orbitals, 2 runs (spin-polarised, light settings): 23 s (24 atoms, 6 k-points) and 29 s (12 atoms, 12 k-points) on 4 vCPUs (AMD EPYC).", "r²SCAN+U relaxation (12 atoms, 48 k-points, spin-polarised, 6 steps): 14 s on 16 vCPUs (AMD EPYC).", "r²SCAN+U single point with band energies, 2 runs (24 atoms, 120 k-points, spin-polarised): 24 s (bands at 10 k-points) and 33 s (bands at 64 k-points) on 16 vCPUs (AMD EPYC).", "Together these used 65 vCPU-minutes."]}}